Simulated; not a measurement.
{"material": "amorphous TiO₂", "defect": "N in place of O", "method": "These results are calculated by density functional theory, in the hybrid HSE06 unless a key names another functional. The film is modelled by 6 periodic cells, with no surface, which were chosen from 8 for a low energy and a wide gap. First the learned potential PET-MAD-S 1.6 quenched them from the melt at about 50 K/ps, with springs to keep hot anions from pairing. r²SCAN then aged each by keeping whichever of over 100 local disturbances lowered it, and r²SCAN+rVV10 relaxed it to zero stress. Plain r²SCAN then relaxed its atoms once more. Each site is a random O atom of a cell. The film only relaxes about the defect, and isn't melted or annealed with it, so an impurity that was there during growth may be bonded otherwise. Our plane-wave PAW DFT code relaxed each charge at fixed volume and spin, first in r²SCAN (500 eV) from distorted starts and from the neighbouring charges' structures, and then in HSE06 (450 eV) from the best of those, at Γ. Spin–orbit coupling and zero-point motion are left out. Charged cells have Kumagai and Oba's correction, and vertical levels that of Gake et al., both in our own code, with the film's dielectric constants from perturbation theory in r²SCAN, at Γ in one to three of its cells.", "known_error": "In our tests, mostly on vacancies, H and main-group guests in oxides and nitrides, a site's thermodynamic level in HSE06 moved by 0.05 eV in VASP at the same structures (root mean square), by 0.2 in a cell four times as large, and by 0.2 with 60% more starts, which moved a mean of six sites by 0.1. Most hardly moved, and a few by 1 eV or more. Those starts moved HSE06's vertical levels by 0.4 eV, and formation energies in both HSE06 and r²SCAN by 0.2, apart from two sites in Si₃N₄. Where we compared them, HSE06's gaps of such cells lay from about 1.5 eV under measured ones (SiO₂ and AlN) to about 1 over (Nb₂O₅), so whether a level near an edge is in a real film's gap isn't settled.", "check_against_measurements": "In HSE06, eleven vertical levels in amorphous oxides were 0.9 eV from measured absorption, photoemission and detrapping energies (root mean square), which misses our bar of 0.6, though an absorption also has the attraction that these leave out. The error in a change was 1.2 eV, against 2.1 for predicting none. HSE06's thermodynamic levels in two silicate glasses failed against redox potentials in melts: under 80% of pairs were in order, and changes were worse than predicting none. A melt compensates each charge and these cells don't, and the errors follow the defect's charge, by about 1 eV for each unit.", "definitions": "A level is the Fermi level at which two relaxed charges are equal in energy, whatever barrier lies between them. A vertical level keeps the atoms of its first charge, and has no attraction between electron and hole. Each method's edges are its own highest filled and lowest empty levels of the same cell with nothing added. They can be tail states, and they and the film's own traps can lie on the miscoordinated atoms that a fast quench leaves. U is the level at which a charge gains an electron less that at which it loses one. It is given only at sites where every carrier is on or beside the defect, so its mean needn't be the difference of the mean levels. A carrier counts as spread if under about half of it lies in a sphere of 15 atoms' volume. So small a cell can't hold a shallow, hydrogen-like state. A state with no unpaired electron is spin-restricted. Each method has its own state of each charge, which is the lowest that it found, except that one with a spread carrier has to be 0.7 eV lower to count, and one with a carrier trapped elsewhere 0.5 eV. Charges that weren't tried can be lower, as the film itself can trap further carriers. A bond is any contact within 0.45 Å of the covalent radii's sum that no third atom bridges at over 80°. Formation energies have the Fermi level at the method's own valence edge, and exchange atoms with N₂ molecules and O₂ molecules. They leave out what the glass itself gained, where undoing the defect shows a gain. An atom's spin or share is that in its Voronoi cell.", "charges_tried": ["+1", "0", "−1"], "site": "4 of 6", "place_angstrom": [4.95, 10.31, 0.23], "bonds_of_the_O_that_was_there_in_r2scan": "Ti at 1.86, Ti at 1.87, Ti at 2.15 Å", "the_host_cells_atoms_by_number_of_bonds_in_r2scan": {"O": {"2": 16, "3": 46, "4": 10}, "Ti": {"4": 2, "5": 7, "6": 22, "7": 5}}, "structure_before_relaxing_made_from_the_r2scan_host": {"lattice_angstrom": [[10.589, 0.21, 0.247], [0.209, 10.843, 0.093], [0.248, 0.098, 10.787]], "positions_angstrom": {"O1": [4.36, 4.48, 0.69], "O2": [4.4, 3.55, 3.91], "O3": [6.6, 5.68, 9.8], "O4": [8.26, 1.69, 6.59], "O5": [0.23, 1.23, 9.55], "O6": [7.53, 3.65, 0.26], "O7": [5.27, 7.75, 9.95], "O8": [6.3, 8.4, 4.4], "O9": [2.71, 1.0, 9.96], "O10": [9.65, 1.86, 1.42], "O11": [5.15, 6.38, 3.42], "O12": [9.17, 4.1, 5.79], "O13": [9.73, 1.47, 4.36], "O14": [2.16, 7.64, 7.29], "O15": [6.7, 1.44, 4.33], "O16": [5.92, 8.26, 1.43], "O17": [1.65, 4.91, 0.65], "O18": [1.21, 3.0, 5.16], "O19": [9.97, 8.36, 7.82], "O20": [5.02, 11.01, 8.32], "O21": [1.53, 2.36, 2.55], "O22": [9.52, 4.67, 0.93], "O23": [6.15, 6.33, 6.13], "O24": [5.36, 10.74, 5.59], "O25": [3.48, 8.51, 4.7], "O26": [8.58, 3.46, 3.26], "O27": [1.55, 10.95, 1.4], "O28": [8.72, 2.81, 9.04], "O29": [8.7, 8.13, 2.75], "O30": [2.65, 4.91, 3.05], "O31": [4.94, 8.17, 7.07], "O32": [1.84, 6.01, 9.26], "O33": [10.25, 10.26, 3.14], "O34": [4.23, 5.68, 8.46], "O35": [10.91, 2.48, 7.53], "O36": [5.1, 2.55, 6.89], "O37": [10.17, 9.68, 0.49], "O38": [9.34, 7.13, 9.93], "O39": [0.26, 6.91, 0.8], "O40": [6.67, 3.71, 5.25], "O41": [6.74, 1.2, 0.63], "O42": [2.88, 9.31, 10.65], "O43": [2.73, 1.71, 7.47], "O44": [11.11, 8.79, 5.41], "O45": [5.82, 2.89, 9.52], "O46": [7.45, 5.16, 7.65], "O47": [3.3, 1.69, 4.91], "O48": [8.9, 10.67, 8.82], "O49": [8.42, 9.99, 5.31], "O50": [7.3, 6.3, 1.31], "O51": [4.2, 1.84, 1.37], "O52": [2.67, 10.22, 6.71], "O53": [0.58, 3.67, 9.79], "O54": [10.02, 5.3, 8.28], "O55": [1.89, 4.13, 7.5], "O56": [6.98, 10.3, 2.7], "O57": [10.8, 6.26, 3.55], "O58": [3.26, 3.32, 9.47], "O59": [7.68, 5.84, 3.73], "O60": [0.97, 5.72, 5.89], "O61": [1.43, 8.18, 2.59], "O62": [10.82, 11.07, 6.74], "O63": [1.62, 10.93, 4.31], "O64": [6.15, 3.85, 2.23], "O65": [8.93, 6.74, 6.02], "O66": [0.88, 9.55, 8.85], "O67": [3.35, 6.85, 1.35], "O68": [7.35, 7.69, 8.48], "O69": [3.64, 5.91, 5.79], "O70": [7.95, 9.17, 10.67], "O71": [3.68, 9.83, 2.31], "Ti72": [6.67, 10.25, 0.93], "Ti73": [4.72, 7.19, 5.14], "Ti74": [4.5, 4.93, 2.55], "Ti75": [3.33, 4.97, 10.17], "Ti76": [9.33, 1.34, 7.91], "Ti77": [10.54, 7.0, 5.12], "Ti78": [0.19, 1.1, 2.45], "Ti79": [3.29, 0.39, 0.86], "Ti80": [7.06, 7.41, 10.6], "Ti81": [7.59, 5.26, 5.56], "Ti82": [10.26, 8.7, 2.05], "Ti83": [9.67, 3.01, 10.75], "Ti84": [5.87, 6.61, 8.03], "Ti85": [2.47, 3.14, 3.86], "Ti86": [4.48, 9.92, 6.96], "Ti87": [1.69, 1.22, 5.97], "Ti88": [2.62, 5.83, 7.33], "Ti89": [1.63, 6.22, 1.99], "Ti90": [8.24, 2.57, 4.84], "Ti91": [4.11, 8.37, 0.59], "Ti92": [1.15, 9.03, 7.07], "Ti93": [7.24, 4.03, 9.18], "Ti94": [2.43, 9.41, 3.56], "Ti95": [5.74, 2.72, 0.76], "Ti96": [8.95, 6.79, 8.0], "Ti97": [1.48, 10.5, 10.35], "Ti98": [6.82, 10.24, 4.49], "Ti99": [10.8, 4.31, 6.84], "Ti100": [9.6, 9.2, 9.55], "Ti101": [10.9, 5.87, 10.48], "Ti102": [1.59, 2.42, 8.87], "Ti103": [5.2, 2.29, 5.07], "Ti104": [4.44, 1.93, 8.4], "Ti105": [7.01, 7.44, 2.92], "Ti106": [10.11, 10.49, 5.02], "Ti107": [7.96, 4.62, 2.05], "N108": [4.95, 10.31, 0.23]}}, "gap_in_hse06_ev": 4.23, "gap_in_r2scan_ev": 2.96, "levels": [{"charges": "+1/0", "above_valence_edge_in_hse06_ev": 3.13, "below_conduction_edge_in_hse06_ev": 1.1, "above_valence_edge_in_r2scan_ev": 2.16}, {"charges": "0/−1", "above_valence_edge_in_hse06_ev": 1.88, "below_conduction_edge_in_hse06_ev": 2.35, "above_valence_edge_in_r2scan_ev": 1.21}, {"charges": "+1/−1", "above_valence_edge_in_hse06_ev": 2.51, "below_conduction_edge_in_hse06_ev": 1.73, "above_valence_edge_in_r2scan_ev": 1.69}], "vertical_levels": [{"from_charge": "0", "to_charge": "−1", "above_valence_edge_in_hse06_ev": 3.23, "below_conduction_edge_in_hse06_ev": 1.0}, {"from_charge": "−1", "to_charge": "0", "above_valence_edge_in_hse06_ev": 0.74, "below_conduction_edge_in_hse06_ev": 3.5}], "u_by_charge_in_hse06_ev": {"0": -1.25}, "states_in_hse06": [{"charge": "+1", "unpaired_electrons": 0, "carriers": "on or beside the defect", "lowest_of_the_charges_tried_at_fermi_levels": "below 2.51 eV", "formation_energy_in_hse06_ev": 1.99, "formation_energy_in_r2scan_ev": 2.85, "correction_included_in_hse06_ev": 0.01, "bonds_of_the_added_N": "O at 1.41, Ti at 1.99, Ti at 2.01, Ti at 2.13 Å", "new_bonds_between_anions": ["O9–N108 at 1.41 Å"], "unpaired_electrons_tried_in_either_method": [0, 2], "starts": {"HSE06": 1, "r²SCAN": 15}, "largest_force_ev_per_angstrom": 0.02, "relaxed_positions_of_atoms_that_moved_over_0.15_angstrom": {"O1": [4.35, 4.32, 0.79], "O2": [4.37, 3.65, 4.15], "O5": [0.99, 1.16, 9.62], "O7": [5.31, 7.82, 9.75], "O9": [4.1, 0.77, 10.5], "O10": [9.88, 1.86, 1.38], "O13": [9.67, 1.4, 4.21], "O14": [2.01, 7.55, 7.28], "O16": [5.78, 8.29, 1.31], "O18": [1.16, 2.89, 5.06], "O21": [1.87, 2.08, 2.55], "O25": [3.49, 8.51, 4.89], "O27": [1.71, 10.88, 1.36], "O29": [8.59, 8.22, 2.58], "O33": [10.48, 10.14, 3.16], "O36": [5.19, 2.42, 6.99], "O39": [0.41, 6.94, 0.74], "O41": [6.63, 1.18, 0.52], "O42": [2.88, 9.24, 10.28], "O43": [2.79, 1.64, 7.62], "O48": [8.98, 10.8, 8.94], "O51": [4.51, 1.99, 1.98], "O53": [0.41, 3.73, 9.74], "O54": [10.08, 5.32, 8.03], "O57": [10.7, 6.84, 3.38], "O58": [3.2, 3.23, 9.59], "O60": [0.94, 5.6, 5.54], "O61": [1.88, 8.19, 2.46], "O67": [3.29, 6.67, 0.83], "O71": [3.79, 10.26, 2.95], "Ti74": [4.55, 4.83, 2.69], "Ti75": [3.33, 5.02, 10.35], "Ti78": [0.31, 0.98, 2.44], "Ti79": [3.33, 0.69, 1.57], "Ti82": [10.29, 8.54, 2.17], "Ti83": [9.61, 3.17, 10.9], "Ti89": [1.78, 6.28, 1.91], "Ti91": [4.06, 8.38, 0.26], "Ti94": [2.46, 9.4, 3.73], "Ti97": [1.45, 10.32, 10.42], "Ti99": [10.8, 4.33, 6.67], "Ti102": [1.64, 2.66, 8.77], "Ti104": [4.48, 1.77, 8.51], "N108": [4.67, 10.41, 0.44]}}, {"charge": "0", "unpaired_electrons": 1, "carriers": "on or beside the defect", "formation_energy_in_hse06_ev": 5.12, "formation_energy_in_r2scan_ev": 5.01, "bonds_of_the_added_N": "Ti at 1.96, Ti at 1.99, Ti at 2.06 Å", "atoms_with_most_spin": [{"atom": "N108", "spin": 0.81}], "unpaired_electrons_tried_in_either_method": [1], "starts": {"HSE06": 1, "r²SCAN": 11}, "largest_force_ev_per_angstrom": 0.038, "relaxed_positions_of_atoms_that_moved_over_0.15_angstrom": {"O1": [4.33, 4.62, 0.61], "O9": [2.67, 0.94, 10.12], "O21": [1.77, 2.09, 2.48], "O24": [5.37, 10.55, 5.7], "O27": [1.44, 10.8, 1.41], "O42": [2.78, 9.09, 10.55], "O51": [4.22, 2.06, 1.39], "O71": [3.63, 10.25, 2.63], "Ti79": [3.1, 0.66, 1.16], "N108": [4.71, 10.29, 0.55]}}, {"charge": "−1", "unpaired_electrons": 0, "lowest_of_the_charges_tried_at_fermi_levels": "above 2.51 eV", "formation_energy_in_hse06_ev": 7.01, "formation_energy_in_r2scan_ev": 6.23, "correction_included_in_hse06_ev": 0.04, "bonds_of_the_added_N": "Ti at 1.82, Ti at 1.83, Ti at 2.05 Å", "unpaired_electrons_tried_in_either_method": [0, 2], "starts": {"HSE06": 1, "r²SCAN": 11}, "largest_force_ev_per_angstrom": 0.026, "relaxed_positions_of_atoms_that_moved_over_0.15_angstrom": {"O1": [4.3, 4.63, 0.65], "O24": [5.31, 10.56, 5.6], "O56": [6.79, 10.35, 2.75], "O67": [3.35, 6.94, 1.53]}}]}